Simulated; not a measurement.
{"material": "amorphous Hf₆₈Y₁₇Mg₁₅ oxide", "family": "amorphous high-κ oxides", "design": {"base": "Hf", "second": "Mg", "second_percent": 15, "third": "Y", "third_percent": 17, "fourth": null, "fourth_percent": 0, "nitrogen": 0}, "nominal_atomic_percent": {"Hf": 24.59, "Mg": 5.42, "O": 63.83, "Y": 6.15}, "method": "The learned potential PET-MAD-S 1.6 cooled 6 melts of about 98 atoms (starting temperature 4100 to 4500 K) at 91 to 300 K/ps, with its pressure corrected to DFT's, to 45% of their starting temperature, and then to 300 K in a few ps. r²SCAN+rVV10 then relaxed each glass's atoms and volume at 0 K. Springs kept the hot anions from pairing. So fast a quench leaves more disorder than a real glass has, and the composition may really crystallise or unmix. VASP then calculated the cells in r²SCAN+rVV10 at one k-point, without spin. A cell counts as relaxed if no force is over 0.15 eV/Å. A learned potential proposes how the ions follow a strain or a field, and directions in which it slides are pinned. That can leave one cell's modulus a fifth too high. The moduli are Voigt's averages, an upper bound. Neighbours are counted within 1.32 times the cation's usual distance to its three nearest anions, and their means are over the cations. The mean bond length averages each kind of bond's median. The formation energy is from the elements' crystals and molecules, whose runs had their own cutoff and k-meshes, with no correction. The electrons' responses are plain r²SCAN's. The spectrum is of independent electrons on a finer mesh, with the empty bands raised by HSE06's shift. Tauc's line is fitted where α is 30,000 to 200,000 per cm, and no gap is given where it ends well below the cells' lowest transitions. The index is at 633 nm, from ε∞ in a finite field, with that spectrum's dispersion.", "check_against_measurements": {"summary": "Against measurements on dense films and bulk glasses of oxides and oxynitrides, this method's mean error, and its root-mean-square error in a change, were: density 1% low and 5% (45 cases); Young's modulus 18% low and 21% (29 cases); index 1% high and 3% (34 cases); dielectric constant κ 3% low and 37% (76 cases); Tauc gap 13% low and 23% (31 cases, and 1 with no value). Over amorphous materials of all sorts, they were 1% high and 2% for 50 bond lengths, and 1% high and 13% for 53 coordination numbers. No formation energy or thermal conductivity was compared.", "properties": {"density": {"bar": "met", "least_change_taken_as_resolved": "12%"}, "Young's modulus": {"bar": "missed, with an error in a change of 21% (23% among films), against a bar of 11% and 64% for predicting no change", "least_change_taken_as_resolved": "26%"}, "refractive index": {"bar": "missed, with an error in a change of 4.1% among films, against a bar of 3.5% and 19% for predicting no change", "least_change_taken_as_resolved": "7%"}, "dielectric constant κ": {"bar": "missed, with an error in a change of 37% (45% among films), against a bar of 15% and 90% for predicting no change", "least_change_taken_as_resolved": "57%"}, "Tauc gap": {"bar": "missed, with an error in a change of 23%, against a bar of 9% and 39% for predicting no change", "least_change_taken_as_resolved": "26%"}, "mean bond length": {"bar": "missed, with an error in a change of 2.7% among films, against a bar of 2% and 22% for predicting no change", "least_change_taken_as_resolved": "4%"}, "mean coordination number": {"bar": "missed, with an error in a change of 13% (15% among films), against a bar of 10% and 69% for predicting no change", "least_change_taken_as_resolved": "17%"}}}, "density_g_per_cm3": {"mean": 8.094, "standard_error": 0.071, "cells": 6}, "youngs_modulus_gpa": {"mean": 138.923, "standard_error": 4.146, "cells": 6}, "refractive_index": {"mean": 2.034, "standard_error": 0.002, "cells": 4}, "static_dielectric_constant": {"mean": 18.763, "standard_error": 0.55, "cells": 4}, "tauc_gap_ev": {"mean": 5.513, "standard_error": 0.05, "cells": 4}, "mean_coordination": {"mean": 6.178, "standard_error": 0.054, "cells": 6}, "mean_bond_length_angstrom": {"mean": 2.133, "standard_error": 0.004, "cells": 6}, "formation_energy_ev_per_atom": {"mean": -3.666, "standard_error": 0.006, "cells": 6}, "reuss_lower_bound_on_youngs_modulus_gpa": 129.628, "neighbours": {"Hf": {"O": {"number": 6.2, "median_distance_angstrom": 2.095}}, "Mg": {"O": {"number": 5.406, "median_distance_angstrom": 2.074}}, "O": {"Hf": {"number": 2.391, "median_distance_angstrom": 2.095}, "Mg": {"number": 0.46, "median_distance_angstrom": 2.074}, "Y": {"number": 0.649, "median_distance_angstrom": 2.312}}, "Y": {"O": {"number": 6.778, "median_distance_angstrom": 2.312}}}, "spectrum": {"note": "Near and below the gap it includes the defect states that so fast a quench leaves.", "photon_energy_ev": [4.5, 5.0, 5.5, 6.0, 6.5, 7.0, 7.5, 8.0, 8.5], "epsilon_2": [0.0, 0.0, 0.043, 0.306, 1.122, 2.447, 3.937, 4.834, 5.337]}, "notes_on_the_results": {"remarks": ["2 of the 6 melts showed Bragg peaks at first, and ended amorphous only when cooled again, faster.", "HSE06's highest filled and lowest empty levels at Γ, which may be a defect's, lie 5.55, 5.29, 5.30, 5.04 eV apart in the cells. It puts the six levels on each side of the gap 1.09 eV further apart, on average, than r²SCAN does.", "Tauc's line is fitted to the cells' mean r²SCAN spectrum of independent electrons, raised by that much, where α is 30,000 to 200,000 cm⁻¹. α first reaches 10,000 cm⁻¹ at 5.70 eV and 100,000 cm⁻¹ at 6.35 eV.", "The cells' own indices are 2.036, 2.030, 2.034, 2.037, and those cells' mean density is 8.133 g/cm³."]}, "run_times": ["melt and quench on the learned potential PET-MAD-S 1.6 (with VASP's single points, to correct its pressure), 6 runs (97 to 102 atoms): 7,217 to 9,539 s each on 4 vCPUs (AMD EPYC).", "r²SCAN+rVV10 relaxation in VASP, 6 runs (97 to 102 atoms): 275 to 775 s each on 16 vCPUs (AMD EPYC, Intel Xeon).", "r²SCAN response to a field in VASP, 4 runs (97 to 102 atoms): 1,020 to 1,693 s each on 16 vCPUs (AMD EPYC, Intel Xeon).", "r²SCAN+rVV10 force constants in VASP, 4 runs (97 to 102 atoms): 553 to 874 s each on 16 vCPUs (AMD EPYC, Intel Xeon).", "r²SCAN+rVV10 elastic constants in VASP, 6 runs (97 to 102 atoms): 700 to 1,607 s each on 16 vCPUs (AMD EPYC, Intel Xeon).", "HSE06 levels in VASP, 4 runs (97 to 102 atoms): 148 to 359 s each on 16 vCPUs (AMD EPYC, Intel Xeon).", "r²SCAN optical spectrum in VASP, 4 runs (97 to 102 atoms): 385 to 935 s each on 16 vCPUs (AMD EPYC, Intel Xeon)."]}